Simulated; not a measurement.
{"formula": "Ag3Sn2Si3P6", "space_group": "I-43m", "property": "point defect", "of": {"defect": "C on P's site"}, "method": {"name": "DD-RSH-CAM supercell at one k-point, with the atoms held where r²SCAN left them after a search in PBEsol, and corrected for its size", "program": "VASP 6.6.1, with our DFT code for the band gap and the permittivities, and pydefect 0.10.1 for the correction", "known_error": "Four deep acceptors' levels were 0.4 to 1.2 eV deeper than measured."}, "notes": ["Those differ slightly, which adds to the error of any difference between the runs, and can by itself fail a check.", "Charges from +1 to −1 were calculated, in a supercell of 56 atoms whose images lie 10.4 Å apart. There, at one mean-value k-point, away from Γ, VASP relaxed eight defect structures with PBEsol, and then, with r²SCAN, the best at each charge that the defect held. A relaxation stops, often at its first step in the second functional, once it is predicted to gain under 4 meV more in the first or 8 meV in the second, and that gain is counted. One that runs out of steps may have up to 50 meV left. The size correction (after Kumagai and Oba) uses a static permittivity of 19.6, from our DFT code's perturbation theory with r²SCAN. That functional gives this crystal a direct gap of only 0.40 eV, so the permittivity is a rough one, from a coarse k-mesh that avoids the points of high symmetry.", "Only the nearest neighbours are listed, so longer bonds may be left out.", "A shallow level's depth isn't the hybrid's own, since the model takes its mass and permittivity from the study in r²SCAN."], "caution": "Some of these results are doubtful; see the notes after them.", "structure": {"cell": {"a": 10.407}, "sites": [["Ag", "12e", 0.1966, 0, 0], ["Sn", "8c", 0.2053, 0.2053, 0.2053], ["Si", "12d", 0.25, 0.5, 0], ["P", "24g", 0.1257, 0.1257, 0.6266]], "relaxed_in": "r²SCAN", "starting_structure": "a measured one from the Crystallography Open Database"}, "values": {"host_band_gap_eV": 0.4, "stable_charges": [0, -1], "transition_levels": [{"charges": "0/-1", "above_valence_band_eV": 0.02, "below_conduction_band_eV": 0.38, "kind": "shallow acceptor"}]}, "ground_state": {"method": "r²SCAN", "program": "our DFT code", "energy_above_hull_meV_per_atom": 0, "magnetic_order": "none"}, "notes_on_the_results": {"notes": ["VASP then ran DD-RSH-CAM on two of the defect's structures and on the perfect cell, with the atoms held. Those are the states that were stable in r²SCAN or might become so, and the hybrid hasn't tested any other charge. The valence-band top is the perfect cell's highest level, moved by r²SCAN's step from its k-point to the true top, and the gap of 0.4 eV is DD-RSH-CAM's by our DFT code. These values leave out spin–orbit coupling, which hardly changes the ground state's gap. DD-RSH-CAM's share of exact exchange falls from 100% at short range to 5% at long range, which is the inverse of the crystal's electronic permittivity, and is half way between at 0.4 Å.", "As the Fermi level rises through the gap, the defect's charge goes from 0 to −1. (0/−1) is shallow: no deeper state of its hole was found, and a hydrogen-like model with a calculated band mass of 0.67 free-electron masses binds it by roughly 0.024 eV. No positive state was found to be stable in the gap.", "Counting from the valence-band top, the study from r²SCAN's energies, in HSE06's gap of 0.5 eV, has (0/−1) shallow, about 0.024 eV from the valence-band top by a hydrogen-like model.", "At a charge of −1, it has 2 Si at 1.85 Å, 1 Sn at 2.28 Å and 1 Ag at 2.50 Å, where P had 2 Si at 2.26 Å, 1 Ag at 2.61 Å and 1 Sn at 2.62 Å, and lies 0.3 Å off the site.", "In DD-RSH-CAM some of the charge is in a band at a charge of 0, so that state is left out.", "These further numbers aren't settled. A state at a charge of 0 isn't counted, since some of the charge is in a band. If it is counted, then by DD-RSH-CAM's own states, at 0 and −1, (0/−1) lies 0.19 eV above the valence-band top. The energy of so spread a hole depends on the cell. At its one k-point, the perfect crystal's highest filled level lies 0.04 eV below the valence-band top, and the hole gains up to 0.09 eV by exchange with itself.", "The remaining notes are on the crystal's structure and ground state.", "In r²SCAN, a gap as narrow as this crystal's is often half the real one, or less."]}, "run_times": {"this_property": ["Our DFT code, r²SCAN DFPT permittivity and Born charges with their ground state (28 atoms, 4×4×4 k-mesh, further k-points of its own for the field's response): 4.1 min on 16 vCPUs (AMD EPYC).", "Our DFT code, RPA@r²SCAN dielectric matrix at one q-point with its ground state (28 atoms, 1 k-point, 2,351 empty bands, 100 eV screening cutoff): 59 s on 16 vCPUs (AMD EPYC).", "Our DFT code, DD-RSH-CAM single point (28 atoms, 3×3×3 k-mesh): 1.8 min on 16 vCPUs (AMD EPYC).", "Our DFT code, DD-RSH-CAM's screened stand-in single point with band energies (28 atoms, 3×3×3 k-mesh, bands at 2 k-points): 3.1 min on 16 vCPUs (AMD EPYC).", "Our DFT code, r²SCAN single point (28 atoms, 3×3×3 k-mesh): 10 s on 4 vCPUs (Intel Xeon 6975P-C).", "Our DFT code, HSE06 single point with band energies (28 atoms, 3×3×3 k-mesh, bands at 2 k-points): 2.4 min on 16 vCPUs (AMD EPYC).", "Our DFT code, r²SCAN single point with band energies (28 atoms, 32 k-points, bands at 4 k-points): 20 s on 4 vCPUs (AMD EPYC 9R45).", "Our DFT code, r²SCAN DFPT permittivity and Born charges with their ground state (28 atoms, 3×3×3 k-mesh): 5.4 min on 16 vCPUs (AMD EPYC).", "Our DFT code, r²SCAN DFPT Γ-point phonons with their ground state (28 atoms, 3×3×3 k-mesh): 3.0 min on one H100 GPU.", "pydefect, finite-size charge corrections, 8 runs: 2 to 3 s each on 4 vCPUs, summing to 19 s.", "Its runs, timed or not, include those on the perfect crystal, and the semilocal search for the defect's structures."]}}